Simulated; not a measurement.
{"formula": "Ni3PdSe8", "space_group": "C2/m", "property": "relaxed structure and formation energy", "method": {"name": "r²SCAN+rVV10", "program": "dft", "known_error": "On layered crystals in our tests, it missed measured formation enthalpies by 0.08 eV per atom and volumes by 1.9% on average. Its competing phases and elements may have used any of our builds. Put on one zero, their energies agreed within 0.13 meV per atom in nine of ten, but about one magnetic run in fifty ended in another state."}, "notes": ["A learned potential took the relaxation's first steps, and DFT finished it. No distortion of lower symmetry was looked for, except any that an order of spins or orbitals brings, so the crystal may be unstable against one.", "The hull is built from a list of measured and predicted phases of these elements, in the same method. Most of those were relaxed by a learned potential and then loosely by DFT, which in a few left the potential's cell as it was.", "In our tests the cohesive energies of 22 transition metals missed by 0.4 eV per atom on average, and a compound carries its elements' errors in proportion.", "The states at the Fermi level are averaged over about 0.1 eV.", "A label such as Ni1 counts that element's sites, in the structure's order.", "Our list of phases has no other structure of this formula, so none was compared."], "structure": {"cell": {"a": 12.271, "b": 7.11, "c": 6.733, "beta": 125.56}, "sites": [["Ni", "2a", 0, 0, 0], ["Ni", "4e", 0.25, 0.25, 0], ["Pd", "2b", 0, 0.5, 0], ["Se", "4i", 0.2384, 0, 0.2251], ["Se", "4i", 0.2523, 0, 0.7667], ["Se", "8j", 0.0125, 0.2401, 0.7673]], "relaxed_in": "r²SCAN+rVV10", "before_relaxation": {"source": "a calculated one from the Alexandria database", "space_group": "C2/m", "cell": {"a": 12.586, "b": 7.377, "c": 6.023, "beta": 115.07}, "sites": [["Ni", "2a", 0, 0, 0], ["Ni", "4e", 0.25, 0.25, 0], ["Pd", "2b", 0, 0.5, 0], ["Se", "4i", 0.2115, 0, 0.2203], ["Se", "4i", 0.2793, 0, 0.7714], ["Se", "8j", 0.0412, 0.2391, 0.7746]]}}, "values": {"formation_energy_eV_per_atom": -0.302, "energy_above_hull_meV_per_atom": 38, "cohesive_energy_eV_per_atom": 3.7, "band_gap_eV": 0.0, "states_at_fermi_level_per_eV_per_atom": 0.32, "unenhanced_sommerfeld_coefficient_mJ_per_K2_per_mol_of_atoms": 0.75, "density_g_per_cm3": 6.35, "volume_Å3_per_atom": 19.91, "magnetic_order": "none", "dimensions_of_bonding": 2, "is_polar": false, "nearest_neighbours_Å": {"Ni–Se": 2.38, "Pd–Se": 2.48}, "neighbours": {"Ni1": "6 Se (4 at 2.38 and 2 at 2.39 Å) [NiSe₆ octahedron, angles 84 to 96°]", "Ni2": "6 Se (4 at 2.38 and 2 at 2.39 Å) [NiSe₆ octahedron, angles 84 to 96°]", "Pd": "6 Se at 2.48 Å [PdSe₆ octahedron, angles 84 to 96°]", "Se1": "3 Ni at 2.39 Å", "Se2": "2 Ni at 2.38 Å and 1 Pd at 2.48 Å", "Se3": "2 Ni at 2.38 Å and 1 Pd at 2.48 Å"}, "shortest_distances_of_other_pairs_Å": {"Ni–Ni": 3.55, "Ni–Pd": 3.55}, "lowest_mixture_of_other_formulas": [{"formula": "NiSe2", "space_group": "Pa-3", "share_of_atoms": 0.75, "formation_energy_eV_per_atom": -0.346, "structure_is_from": "the Materials Project"}, {"formula": "PdSe2", "space_group": "P-3m1", "share_of_atoms": 0.25, "formation_energy_eV_per_atom": -0.323, "structure_is_by_analogy": true}], "energy_above_that_mixture_meV_per_atom": 38}, "notes_on_the_results": {"notes": ["Through its 6 Se, each Ni shares edges with 4 Ni and 2 Pd. Through its 6 Se, Pd shares edges with 6 Ni.", "The strongest bonds, judged by their lengths, form layers, and the shortest contact between those is Se–Se at 3.43 Å.", "The formation energy is relative to ferromagnetic fcc Ni, fcc Pd (ferromagnetic in r²SCAN+rVV10, unlike the real metal; the moments lower that metal by about 10 meV per Pd atom) and trigonal Se.", "The PdSe₂ in the mixture lies 9 meV per atom below a measured form, which is in space group Pbca (COD 1539273).", "No lower state came from starting with parallel or opposed spins."]}, "run_times": {"relaxation_and_ground_state": ["The learned potential PET-OMat, first guess at the structure, which DFT may not use (12 atoms): 7 s on 4 vCPUs (AMD EPYC).", "r²SCAN+rVV10 single point (12 atoms, 36 k-points, spin-polarised): 21 s on 4 vCPUs (AMD EPYC).", "r²SCAN+rVV10 single point, 11 runs (light settings): from 8 s (12 atoms, 144 k-points) to 39 s (24 atoms, 72 k-points, spin-polarised) on 16 vCPUs (AMD EPYC), summing to 3.2 min.", "r²SCAN+rVV10 relaxation, 4 runs (12 atoms): from 24 s (168 k-points, 7 steps) to 67 s (150 k-points, spin-polarised, 12 steps) on 16 vCPUs (AMD EPYC), summing to 2.8 min.", "r²SCAN+rVV10 single point with band energies (12 atoms, 192 k-points, bands at 271 k-points): 26 s on 16 vCPUs (AMD EPYC).", "Together these used 1.8 vCPU-hours."]}}